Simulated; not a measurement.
{"formula": "Sr2Rh3Sn5", "space_group": "Ibam", "property": "relaxed structure and formation energy", "method": {"name": "r²SCAN", "program": "dft", "known_error": "On alloys and other crystals with few anions or none in our tests, it missed measured formation enthalpies by 0.05 eV per atom and volumes by 1.5% on average. Its competing phases and elements may have used any of our builds. Put on one zero, their energies agreed within 0.13 meV per atom in nine of ten, but about one magnetic run in fifty ended in another state."}, "notes": ["A learned potential took the relaxation's first steps, and DFT finished it. No distortion of lower symmetry was looked for, except any that an order of spins or orbitals brings, so the crystal may be unstable against one.", "The values with spin–orbit coupling rest on a further run, with no atom moved. All the others leave it out.", "The hull is built from a list of measured and predicted phases of these elements, in the same method. Most of those were relaxed by a learned potential and then loosely by DFT, which in a few left the potential's cell as it was.", "In our tests the cohesive energies of 22 transition metals missed by 0.4 eV per atom on average, and a compound carries its elements' errors in proportion.", "The states at the Fermi level are averaged over about 0.1 eV.", "A label such as Rh1 counts that element's sites, in the structure's order.", "The formation energy is relative to fcc Sr (ferromagnetic in r²SCAN, unlike the real metal; the moments lower that metal by about 8 meV per Sr atom), fcc Rh and grey Sn.", "Our list of phases has no other structure of this formula, so none was compared.", "r²SCAN puts grey tin, the reference for Sn, about 0.1 eV per atom too far below white tin, the metal (against the real difference in Mehl et al., arXiv:2010.07168). So a metal's formation energy can be about 0.1 eV too high for each Sn atom, as our fit to measured intermetallics also finds, with a wide scatter. That changes its energy above the hull only where elemental Sn is a competing phase."], "structure": {"cell": {"a": 10.938, "b": 13.292, "c": 6.332}, "sites": [["Sr", "8j", 0.2277, 0.3542, 0], ["Rh", "4a", 0, 0, 0.25], ["Rh", "8j", 0.099, 0.64, 0], ["Sn", "4b", 0.5, 0, 0.25], ["Sn", "8g", 0, 0.2189, 0.25], ["Sn", "8j", 0.1702, 0.0856, 0]], "relaxed_in": "r²SCAN", "before_relaxation": {"source": "a calculated one from the Alexandria database", "space_group": "Ibam", "cell": {"a": 10.977, "b": 13.399, "c": 6.382}, "sites": [["Sr", "8j", 0.2268, 0.3528, 0], ["Rh", "4a", 0, 0, 0.25], ["Rh", "8j", 0.0974, 0.6412, 0], ["Sn", "4b", 0.5, 0, 0.25], ["Sn", "8g", 0, 0.2166, 0.25], ["Sn", "8j", 0.1723, 0.0842, 0]]}}, "values": {"formation_energy_eV_per_atom": -0.641, "energy_above_hull_meV_per_atom": 19, "cohesive_energy_eV_per_atom": 4.26, "band_gap_eV": 0.0, "states_at_fermi_level_per_eV_per_atom": 0.59, "unenhanced_sommerfeld_coefficient_mJ_per_K2_per_mol_of_atoms": 1.39, "density_g_per_cm3": 7.77, "volume_Å3_per_atom": 23.01, "magnetic_order": "none", "formation_energy_with_spin_orbit_eV_per_atom": -0.639, "band_gap_with_spin_orbit_eV": 0.0, "states_at_fermi_level_with_spin_orbit_per_eV_per_atom": 0.59, "dimensions_of_bonding": 3, "is_polar": false, "nearest_neighbours_Å": {"Rh–Sn": 2.63, "Sr–Sn": 3.27}, "neighbours": {"Sr": "10 Sn at 3.27 to 3.62 Å and 4 Rh (1 at 3.42, 2 at 3.47 and 1 at 3.57 Å)", "Rh1": "6 Sn (4 at 2.70 and 2 at 2.91 Å) and 2 Rh at 3.17 Å", "Rh2": "5 Sn (1 at 2.63, 2 at 2.67 and 2 at 2.68 Å) and 4 Sr (1 at 3.42, 2 at 3.47 and 1 at 3.57 Å)", "Sn1": "4 Rh at 2.67 Å, 2 Sn at 3.17 Å and 4 Sr at 3.53 Å", "Sn2": "3 Rh (2 at 2.68 and 1 at 2.91 Å), 4 Sn (2 at 3.02 and 2 at 3.17 Å) and 4 Sr (2 at 3.46 and 2 at 3.51 Å)", "Sn3": "3 Rh (1 at 2.63 and 2 at 2.70 Å), 2 Sn at 3.02 Å and 4 Sr (1 at 3.27, 2 at 3.45 and 1 at 3.62 Å)"}, "lowest_mixture_of_other_formulas": [{"formula": "SrRhSn2", "space_group": "Cmcm", "share_of_atoms": 0.6, "formation_energy_eV_per_atom": -0.685, "structure_is_by_analogy": true}, {"formula": "SrRh4Sn6", "space_group": "I-42m", "share_of_atoms": 0.275, "formation_energy_eV_per_atom": -0.594, "structure_is_from": "OQMD"}, {"formula": "SrRh2Sn2", "space_group": "P4/nmm", "share_of_atoms": 0.125, "formation_energy_eV_per_atom": -0.679, "structure_is_from": "OQMD"}], "energy_above_that_mixture_meV_per_atom": 19}, "notes_on_the_results": {"notes": ["The relaxed crystal is itself among the listed phases, one from Alexandria.", "No lower state came from starting with parallel or opposed spins. The first, coarse run had moments, which died in the relaxation."]}, "run_times": {"relaxation_and_ground_state": ["The learned potential PET-MAD, first guess at the structure, which DFT may not use (20 atoms): 14 s on 4 vCPUs (AMD EPYC).", "r²SCAN single point, 3 runs (20 atoms): from 41 s (80 k-points, light settings) to 63 s (24 k-points, spin-polarised) on 4 vCPUs (Intel Xeon), summing to 2.5 min.", "r²SCAN single point, 8 runs: from 20 s (20 atoms, 80 k-points, spin-polarised, light settings) to 2.4 min (40 atoms, 48 k-points, spin-polarised, light settings) on 16 vCPUs, summing to 6.6 min.", "r²SCAN relaxation, 2 runs (20 atoms, 96 k-points, spin-polarised, 5 steps): 36 to 53 s each on 16 vCPUs (AMD EPYC).", "r²SCAN single point with band energies (20 atoms, 135 k-points, bands at 117 k-points): 53 s on 16 vCPUs (Intel Xeon).", "r²SCAN single point with density of states (20 atoms, 45 k-points, 360-point k-mesh for the density of states): 43 s on 16 vCPUs (Intel Xeon).", "r²SCAN+SOC single point with density of states (20 atoms, 45 k-points, 360-point k-mesh for the density of states): 95 s on 16 vCPUs (AMD EPYC).", "Together these used 3.2 vCPU-hours."]}}